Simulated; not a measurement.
{"formula": "NbAl3", "space_group": "I4/mmm", "property": "Bader charges", "method": {"name": "r²SCAN, with Bader's analysis of the density", "program": "our DFT code", "known_error": "In our tests on over 100 crystals, our DFT code's and VASP's mean charges of an element differed by 0.01 e in the median, and by about 0.3 e at most, in perchlorates, where our DFT code's match a calculation with all the electrons."}, "notes": ["Sites are numbered by element in the order of the structure's list, and are given only where an element's atoms differ by 0.05 e or more.", "A Bader charge is not an oxidation state: in a salt it's usually smaller, and in an alloy it also counts how the atoms share the space.", "Our own script averages the atoms' charges, and gives any maximum of the density on a bond between two like atoms of a non-metal or metalloid to those atoms.", "Electrons between the atoms, as in an electride, count as an atom's unless the density has a maximum there."], "values": {"mean_charges_e": {"Nb": -0.59, "Al": 0.2}, "charges_of_unlike_sites_e": {"Al1": 0.29, "Al2": 0.15}, "mean_basin_volumes_Å3": {"Nb": 20.9, "Al": 14.1}}, "structure": {"cell": {"a": 3.834, "c": 8.577}, "sites": [["Nb", "2a", 0, 0, 0], ["Al", "2b", 0, 0, 0.5], ["Al", "4d", 0, 0.5, 0.25]], "relaxed_in": "r²SCAN", "starting_structure": "a calculated one from the Materials Project"}, "ground_state": {"method": "r²SCAN", "program": "our DFT code", "energy_above_hull_meV_per_atom": 0, "magnetic_order": "none"}, "run_times": {"this_property": ["Our DFT code, r²SCAN single point with Bader charges (4 atoms, 3,456 k-points): 14 s on 4 vCPUs (AMD EPYC)."]}}